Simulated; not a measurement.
{"fragment": "AlI", "formula": "AlI", "face": "Al₃Ti(110)", "about": "Part of a network of reactions for the thermal atomic layer deposition of Al3Ti on itself. The slab was cut from the crystal at rev-vdW-DF2's lattice (a = 3.833, c = 8.610 Å), and is 8.1 Å thick, with its lowest 57% of atoms held and Al outermost. In rev-vdW-DF2 it had the lowest surface energy of 23 endings of 9 low-index faces that aren't polar, each in its smallest cell, at chemical potentials midway between those of the film's equilibria with its two neighbouring solids. In rev-vdW-DF2's tests of this slab with Cl, CO and an adatom, a finer k-mesh than the energies' moved an energy of adsorption by up to 0.03 eV (1.9%), a wider cell (where the site was the same) by 0.007 eV (0.5%), and more held layers by 0.07 eV (4.5%), where the percentages are of those energies' mean size.", "method": "Plane-wave PAW DFT. rev-vdW-DF2 made the structures and vibrations, from starts that learned potentials proposed, and r²SCAN+rVV10, optB88-vdW and RPBE are single points on those structures. optB88-vdW is close kin to rev-vdW-DF2, so their agreement shows little, and RPBE has no dispersion, so it binds large fragments too weakly. A star marks what is adsorbed. Each fragment is alone in its cell on a clean face, where a film that grows is crowded and rough. Energies are electronic, with no zero-point energy unless they say so. The slab is Al66Ti18, with its lowest 48 atoms held, in a cell of 1.40 nm² by 25 Å, with a dipole correction. Its k-mesh is 2×2 shifted for structures and 3×3 shifted for energies, which are extrapolated from a Gaussian smearing of 0.2 eV. Each energy had a search for lower electronic states. rev-vdW-DF2's also tested for a magnet, and the other methods have spin only where it found one. Free molecules and solids were relaxed in rev-vdW-DF2 too, in cells and meshes of their own, and each method has one cutoff for them and the slab. Atoms count as bonded within 1.22 times the sum of their covalent radii plus 0.1 Å, and hollows of different stacking aren't told apart. Wavenumbers are with the slab held still, so by the reduced mass the stretch of a bond to one of its atoms is too low, by up to about half where that atom is much the lighter.", "search": "The learned potential PET-MAD relaxed 40 starts, which were made by docking it at random sites. It then tried 16 changes to the lowest. Another learned potential relaxed 48 more starts. DFT relaxed 5 of the proposed structures.", "known_errors": ["Against 9 binding energies of H, O and small molecules on Ru, Rh and Ir, derived from measurements, the mean absolute error was 0.33 eV (29% of the mean size) in rev-vdW-DF2, 0.49 (43%) in r²SCAN+rVV10, 0.33 (29%) in optB88-vdW and 0.29 (25%) in RPBE. In rev-vdW-DF2, all of them were too strong. RPBE's error is mostly that of NH₃ and two alkanes, which it binds too weakly or not at all. In rev-vdW-DF2, 7 differences between them of over 0.2 eV (0.61 on average) were 25% off, and 100% had the right sign. So rev-vdW-DF2 missed our pass mark (0.2 eV and 25%, with differences under 50% off and 85% right in sign). Trends between faces are barely tested. No measured case had a halogen, a precursor or a large ligand, or was on Mo or a compound.", "In all 26 whole reactions that were checked against tabulated enthalpies (of metal halides, carbonyls and RuO₄), all four methods put the way from the gaseous precursor to the film too far uphill, by a mean 1.6 to 1.9 eV a molecule (47% to 57% of the mean size). Their spread doesn't show this error, and how it's shared among the steps is unknown.", "A random 75 early fragments were searched again, about three times as hard and from another seed. In rev-vdW-DF2 that found a state over 0.1 eV lower (3% of a mean formation energy) in 6 of them, by at most 0.8 eV. The larger ones among them had had about 50 to 65 starts on PET-MAD, where later ones have 112."], "first_starts_that_became_something_else_on_PET-MAD": {"Al* + I*": 2}, "adsorption_energy_eV": {"reaction": "AlI(g) → AlI*", "rev-vdW-DF2": -2.2, "r²SCAN+rVV10": -2.63, "optB88-vdW": -2.11, "RPBE": -1.85, "range": "0.78 eV, 35% of their mean size (0.52 eV without RPBE)", "signs": "agree"}, "formation_energy_eV": {"reaction": "Al(solid) + HI(g) → AlI* + 0.5 H2(g)", "rev-vdW-DF2": -1.7, "r²SCAN+rVV10": -1.78, "optB88-vdW": -1.79, "RPBE": -1.44, "range": "0.35 eV, 21% of their mean size (0.09 eV without RPBE)", "signs": "agree"}, "desorption": {"about": "Whole, by detailed balance with an ideal gas, assuming that every collision sticks with no barrier, on 15 sites a nm². It may react sooner. The adsorbate's atoms vibrate harmonically on a rigid slab, with imaginary modes and those under 50 cm⁻¹ raised to that, which understates the entropy of what is loosely bound.", "°C": [200, 300, 400], "rev-vdW-DF2_zero_point_change_on_adsorbing_eV": 0.03, "free_energy_of_adsorption_at_10_Pa_eV": {"rev-vdW-DF2": [-0.98, -0.73, -0.49], "r²SCAN+rVV10": [-1.41, -1.17, -0.93], "optB88-vdW": [-0.89, -0.65, -0.41], "RPBE": [-0.63, -0.39, -0.15]}, "log10_rate_constant_per_s": {"rev-vdW-DF2": [-6.6, -2.7, 0.0], "r²SCAN+rVV10": [-11.3, -6.5, -3.2], "optB88-vdW": [-5.7, -1.9, 0.7], "RPBE": [-2.9, 0.4, 2.7], "range": [8.4, 6.9, 5.9], "range_without_RPBE": [5.6, 4.6, 3.9]}}, "in_rev-vdW-DF2": {"bonded": "Al to 4 Al and 1 Ti", "bonds_to_the_slab_Å": {"Al1–Ti(s)": [2.53], "Al1–Al(s)": [2.9, 2.91, 2.91, 2.91]}, "own_bonds_Å": {"Al1–I2": 2.5}, "bader_charge_e": -0.26, "bader_charges_e": {"Al1": 0.45, "I2": -0.7}, "work_function_eV": {"clean": 4.3, "with_it": 4.48}, "d_band_centre_of_the_bonded_atoms_when_clean_eV": 1.23, "largest_move_of_a_slab_atom_Å": 0.08, "wavenumbers_cm-1": "12 18 91 104 155 409", "poses_and_their_eV_above_it_on_the_structures_mesh": [["Al to 4 Al and 1 Ti", 0.0], ["Al to 5 Al and 1 Ti", 0.16], ["Al to 3 Al and 1 Ti", 0.16]], "structure_Å": "Al1 0.00 0.00 1.25; I2 -0.01 0.00 3.76; Ti(s) 0.00 0.00 -1.28; Al(s) -1.40 -2.21 -0.02; Al(s) 1.41 2.21 -0.02; Al(s) 1.40 -2.21 -0.02; Al(s) -1.39 2.21 -0.02"}, "run_times": ["a search for a fragment's poses with the learned potential PET-MAD (86 atoms): 108 s on 16 vCPUs (AMD EPYC).", "relaxations with a learned potential, and not DFT (86 atoms): 6 s on one shared H100.", "rev-vdW-DF2 relaxation of a slab, 6 runs (84 to 86 atoms): 22 to 91 s each on 16 vCPUs (AMD EPYC, Intel Xeon).", "rev-vdW-DF2 single point on a slab, with a search for lower electronic states, 3 runs (84 to 86 atoms): 16 to 460 s each on 16 vCPUs (AMD EPYC, Intel Xeon).", "r²SCAN+rVV10 single point on a slab, with a search for lower electronic states, 2 runs (84 to 86 atoms): 87 to 330 s each on 16 vCPUs (AMD EPYC, Intel Xeon).", "optB88-vdW single point on a slab, with a search for lower electronic states, 2 runs (84 to 86 atoms): 23 to 30 s each on 16 vCPUs (AMD EPYC).", "RPBE single point on a slab, with a search for lower electronic states, 2 runs (84 to 86 atoms): 21 to 39 s each on 16 vCPUs (AMD EPYC, Intel Xeon).", "rev-vdW-DF2 force constants of an adsorbate by finite differences in the DFT code (86 atoms): 335 s on 16 vCPUs (Intel Xeon)."]}